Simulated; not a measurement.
{"formula": "TaNi2Se6", "space_group": "C2/m", "property": "plasma frequency and Fermi velocity", "method": {"name": "r²SCAN+rVV10", "program": "The DFT code and BoltzTraP2 26.3.1", "known_error": "In our tests on 28 metals, its plasma frequencies missed the measured ones by 13% in the median and were mostly too high, most of all in the magnets Fe and FeSn, at 1.7 and 2.6 times the measured."}, "notes": ["BoltzTraP2 interpolated the bands from 845 irreducible k-points. The sums over the Fermi surface are at 300 K, without spin–orbit coupling. The plasma frequency is Drude's, unscreened. All electrons are taken to have one mean free path λ, which isn't calculated. Correlations that make electrons heavier are left out.", "These are the figures of the magnetic order that is given, and can change much with that order.", "The remaining notes are on the crystal's structure and ground state.", "Without a U, r²SCAN+rVV10 can turn an insulating sulfide or selenide with moments into a metal, as r²SCAN did GaV₄S₈ in our tests, though most such metals had no gap in HSE06 either.", "r²SCAN+rVV10 can give a metal moments that are too large, or that the real one lacks, and can choose the wrong order."], "caution": "The crystal's structure or ground state is in some doubt; see the notes after the results.", "values": {"plasma_frequency_eV": 2.05, "rms_fermi_velocity_1e5_m_per_s": 3.09, "resistivity_times_mean_free_path_1e-16_ohm_m2": 42.8, "lowest_plasma_frequency_eV": 1.27, "highest_plasma_frequency_eV": 2.92, "resistivity_times_mean_free_path_along_best_axis_1e-16_ohm_m2": 25.6, "resistivity_times_mean_free_path_along_worst_axis_1e-16_ohm_m2": 77.1, "spin_polarisation_of_current_percent": 38}, "structure": {"cell": {"a": 13.384, "b": 3.522, "c": 8.146, "beta": 106.21}, "sites": [["Ni", "4i", 0.3335, 0, 0.6718], ["Ta", "2a", 0, 0, 0], ["Se", "4i", 0.1563, 0, 0.5199], ["Se", "4i", 0.1967, 0, 0.1396], ["Se", "4i", 0.4766, 0, 0.218]], "relaxed_in": "r²SCAN+rVV10", "starting_structure": "a calculated one from the Alexandria database"}, "ground_state": {"method": "r²SCAN+rVV10", "program": "dft", "energy_above_hull_meV_per_atom": 79, "magnetic_order": "ferromagnetic", "kind_of_order_is_decided_in_this_method": false}, "notes_on_the_results": {"notes": ["The plasma frequency is 2.92 eV along b, 1.54 at 6° from [10−1] and 1.27 at 20° from the normal to the ab plane, with a root mean square of 2.05.", "The resistivity times λ is 25.6 × 10⁻¹⁶ Ω m² along b, 55.6 at 9° from a and 77.1 at 9° from the normal to the ab plane, with a harmonic mean of 42.8.", "The mean plasma frequency is 1.70 eV for the majority spin and 1.14 eV for the minority spin, which add in squares. In these sums the two spins have 0.28 and 0.06 states per eV and atom, with root-mean-square velocities of 2.82 and 4.09 × 10⁵ m/s. With one relaxation time, the current's spin polarisation is 38%, in favour of the majority spin.", "The remaining notes are on the crystal's structure and ground state.", "The magnetic order is undecided, since the lowest states are too close to rank with confidence."]}, "run_times": {"this_property": ["r²SCAN+rVV10 single point with band energies, 6 runs (9 atoms, 648 k-points, spin-polarised): from 28 s (bands at 320 k-points) to 38 s (bands at 138 k-points) on 16 vCPUs (AMD EPYC), summing to 3.4 min.", "BoltzTraP2, band interpolation and Boltzmann transport, 3 runs (9 atoms, 13 bands): from 5 s (138 irreducible k-points) to 8 s (845 irreducible k-points) on 4 vCPUs (Intel Xeon), summing to 18 s.", "Together these used 55 vCPU-minutes."]}}